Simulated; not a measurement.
{"material": "amorphous Ti₀.₉Si₀.₁O₂ on monolayer WSe₂", "family": "amorphous insulators on monolayer channels", "design": {"channel": "WSe2", "host": "Ti", "guest": "Si", "share": 0.1, "nitrogen": 0}, "what": "one cell of amorphous Ti₀.₉Si₀.₁O₂", "formula": "Ti32O72Si4", "method": "Quenched from the melt with the learned potential PET-MAD, which also gave the vibrations, and relaxed with its cell in r²SCAN (our DFT code). The gap with vibrations is from one snapshot, so its difference from the gap at rest is noisy. A gap is at Γ. It passes over one filled level for every 20 anions, and up to as many empty ones that are spread over fewer than ten atoms. The number of empty levels that are passed over is 2 in r²SCAN, 0 in HSE06, and in dielectric-dependent PBE0 0 at rest and 1 in the snapshot. So those four gaps may not all end on the same level. With no empty level passed over in each, and the same filled ones, the gaps would be 3.51, 4.77, 5.68 and 5.33 eV. Our DFT code is version 0.2.0, and VASP is version 6.6.1, in our patched build r10. PET-MAD gives forces in two ways, as the gradient of its energy and by a quicker direct prediction, which needn't agree with it. This cell was quenched with the gradient, and the glasses in the method's own check against measurements with the direct forces. The optical permittivity is from r²SCAN in VASP.", "check_against_measurements": {"summary": "This method failed its check, against 20 barriers for holes by photoemission on MoS₂ and WS₂ of one or more layers. A change of insulator was 1.31 eV off (root mean square), where 0.5 was allowed and predicting no change gives 1.28. The values were 1.0 eV off, and the worst, one each of TiO₂ and ZnO, 2.5 eV. Three changes of channel on silica were 0.95 eV off, against 0.57. Six conduction edges by internal photoemission were from 0.4 eV too low to 1.4 eV too high. These figures are from before hydrogen was tethered to the anions in the melt. The channel's gap, which the barrier for electrons subtracts, is unchecked, as are the density, the permittivity and the bonds.", "properties": {}}, "caveats": ["By our own rule, a cell is partly crystallised if its cations' strongest Bragg peak is over half a perfect crystal's. Glassy ones have 0.15 to 0.4 of it, and some lie between.", "The hybrid's gaps of these glasses can miss those of real films by about 2 eV either way. Silica's is 9.9 eV against a measured 8.9 (Afanas'ev and Stesmans, 2000)."], "quench_ps": 14.4, "partly_crystallised": false, "density_g_cm3": 2.879, "optical_permittivity_zz": 3.779, "gap_ev": {"r2scan": 3.655, "hse06": 4.77, "dielectric_dependent_pbe0": 5.684, "dielectric_dependent_pbe0_with_vibrations": 5.425}, "cations": {"Si": {"anions_around": 4.0, "median_bond_angstrom": 1.627}, "Ti": {"anions_around": 4.75, "median_bond_angstrom": 1.862}}, "largest_force_left_ev_angstrom": 0.044, "structure_from_learned_potential": {"lattice_angstrom": [[11.74, 0.0, 0.0], [0.0, 11.74, 0.0], [0.0, 0.0, 11.74]], "sites_fractional": [["Ti", 0.7225, 0.8737, 0.3098], ["O", 0.8914, 0.6514, 0.5348], ["O", 0.9663, 0.7716, 0.1075], ["Ti", 0.3623, 0.9715, 0.4463], ["O", 0.8382, 0.9429, 0.234], ["O", 0.6298, 0.8583, 0.6531], ["O", 0.5336, 0.7419, 0.8069], ["Ti", 0.4158, 0.3121, 0.5138], ["O", 0.6271, 0.4117, 0.7379], ["O", 0.6056, 0.3857, 0.3103], ["O", 0.4264, 0.6205, 0.3054], ["O", 0.7865, 0.737, 0.3353], ["O", 0.2518, 0.2971, 0.8272], ["O", 0.4558, 0.9031, 0.5385], ["Ti", 0.0669, 0.6565, 0.0799], ["Si", 0.9404, 0.7636, 0.5937], ["Ti", 0.884, 0.349, 0.4721], ["O", 0.5881, 0.0074, 0.8724], ["Ti", 0.6887, 0.4888, 0.6153], ["Ti", 0.4718, 0.8345, 0.6823], ["O", 0.7073, 0.9481, 0.4448], ["Ti", 0.406, 0.2628, 0.8262], ["Ti", 0.6304, 0.3848, 0.9128], ["O", 0.1406, 0.9514, 0.7108], ["O", 0.1556, 0.1747, 0.3017], ["O", 0.3769, 0.824, 0.1741], ["O", 0.0293, 0.2952, 0.4781], ["Ti", 0.9791, 0.9041, 0.1861], ["O", 0.789, 0.4053, 0.898], ["O", 0.4821, 0.2098, 0.4234], ["O", 0.3195, 0.6775, 0.8902], ["O", 0.6763, 0.1694, 0.2555], ["Ti", 0.5665, 0.5281, 0.3535], ["Ti", 0.8766, 0.6209, 0.3829], ["O", 0.0435, 0.0347, 0.1291], ["Ti", 0.0447, 0.6019, 0.7827], ["O", 0.2323, 0.6305, 0.4089], ["O", 0.2058, 0.862, 0.9449], ["O", 0.0553, 0.8056, 0.5271], ["Ti", 0.1325, 0.7525, 0.3908], ["Si", 0.3137, 0.6366, 0.7546], ["O", 0.8257, 0.4077, 0.6106], ["Si", 0.4518, 0.9982, 0.8851], ["Ti", 0.6213, 0.254, 0.6722], ["Ti", 0.1595, 0.1309, 0.1526], ["Ti", 0.8751, 0.3517, 0.7865], ["O", 0.428, 0.0037, 0.3121], ["Ti", 0.145, 0.194, 0.4551], ["O", 0.2407, 0.8699, 0.4478], ["O", 0.6044, 0.344, 0.5401], ["Ti", 0.3199, 0.7801, 0.0233], ["Ti", 0.6569, 0.668, 0.8379], ["Ti", 0.134, 0.2498, 0.9115], ["O", 0.6327, 0.3175, 0.0527], ["Ti", 0.6341, 0.2528, 0.3794], ["O", 0.2667, 0.2878, 0.4996], ["O", 0.185, 0.6033, 0.7196], ["O", 0.4183, 0.9173, 0.9928], ["O", 0.8595, 0.8711, 0.619], ["O", 0.1438, 0.0997, 0.9259], ["O", 0.594, 0.5444, 0.9278], ["O", 0.3621, 0.7233, 0.6609], ["O", 0.0849, 0.8612, 0.2899], ["O", 0.7769, 0.23, 0.7452], ["O", 0.2886, 0.0571, 0.1367], ["O", 0.7713, 0.7706, 0.8769], ["O", 0.0508, 0.6257, 0.9311], ["O", 0.3917, 0.1232, 0.8899], ["O", 0.1617, 0.2806, 0.0737], ["O", 0.2073, 0.7054, 0.1071], ["Ti", 0.7145, 0.9657, 0.6005], ["O", 0.6461, 0.5638, 0.4794], ["O", 0.4023, 0.9387, 0.7699], ["O", 0.7821, 0.2433, 0.4403], ["O", 0.8636, 0.4659, 0.3727], ["O", 0.4459, 0.2635, 0.6702], ["O", 0.0518, 0.0673, 0.5069], ["O", 0.5278, 0.0838, 0.1006], ["O", 0.5932, 0.8432, 0.2218], ["O", 0.9739, 0.9139, 0.888], ["O", 0.754, 0.122, 0.9918], ["O", 0.3935, 0.5258, 0.7779], ["O", 0.27, 0.4528, 0.2701], ["O", 0.0169, 0.6565, 0.3376], ["O", 0.9959, 0.2772, 0.8532], ["O", 0.0735, 0.5081, 0.1339], ["Ti", 0.7061, 0.1052, 0.849], ["Ti", 0.4214, 0.5403, 0.9351], ["O", 0.4545, 0.6685, 0.0497], ["O", 0.2618, 0.0692, 0.5222], ["O", 0.6188, 0.6107, 0.2337], ["O", 0.9717, 0.4776, 0.7516], ["Ti", 0.4238, 0.9822, 0.1596], ["O", 0.6379, 0.1043, 0.6284], ["Ti", 0.1438, 0.9608, 0.5564], ["Ti", 0.6518, 0.1726, 0.1039], ["Ti", 0.2047, 0.4315, 0.131], ["Si", 0.3242, 0.5416, 0.3609], ["O", 0.4568, 0.379, 0.9216], ["O", 0.9683, 0.7347, 0.7277], ["O", 0.2995, 0.4863, 0.0282], ["O", 0.7116, 0.6126, 0.7063], ["Ti", 0.1213, 0.9565, 0.8654], ["O", 0.5873, 0.2295, 0.8381], ["O", 0.7895, 0.9974, 0.7654], ["Ti", 0.8635, 0.8619, 0.7975], ["Ti", 0.5051, 0.7127, 0.1916], ["O", 0.4119, 0.4668, 0.4436]]}, "structure_after_r2scan": {"lattice_angstrom": [[11.76, 0.031, -0.025], [0.031, 11.661, 0.092], [-0.025, 0.092, 11.76]], "sites_fractional": [["Ti", 0.7218, 0.8763, 0.3063], ["O", 0.8884, 0.6574, 0.536], ["O", 0.9691, 0.7743, 0.1079], ["Ti", 0.3635, 0.9747, 0.447], ["O", 0.84, 0.9454, 0.234], ["O", 0.6314, 0.8556, 0.6546], ["O", 0.5325, 0.7426, 0.8114], ["Ti", 0.4153, 0.3127, 0.5153], ["O", 0.6279, 0.41, 0.7376], ["O", 0.6052, 0.381, 0.3097], ["O", 0.4294, 0.6205, 0.3017], ["O", 0.7839, 0.7377, 0.3323], ["O", 0.2507, 0.3021, 0.8284], ["O", 0.458, 0.9073, 0.5399], ["Ti", 0.0681, 0.6574, 0.0789], ["Si", 0.9409, 0.769, 0.593], ["Ti", 0.8838, 0.3486, 0.4741], ["O", 0.5864, 0.0053, 0.8729], ["Ti", 0.6875, 0.4883, 0.6131], ["Ti", 0.4726, 0.8343, 0.684], ["O", 0.7045, 0.9454, 0.4428], ["Ti", 0.4044, 0.2646, 0.827], ["Ti", 0.6308, 0.3809, 0.9144], ["O", 0.1392, 0.9484, 0.711], ["O", 0.1581, 0.176, 0.3043], ["O", 0.3767, 0.8212, 0.173], ["O", 0.0291, 0.2961, 0.4808], ["Ti", 0.9805, 0.907, 0.185], ["O", 0.7888, 0.4025, 0.9004], ["O", 0.4801, 0.2081, 0.4273], ["O", 0.3189, 0.6781, 0.888], ["O", 0.6725, 0.1614, 0.2612], ["Ti", 0.5687, 0.5255, 0.35], ["Ti", 0.8761, 0.6233, 0.3856], ["O", 0.0431, 0.0394, 0.1258], ["Ti", 0.0448, 0.6034, 0.782], ["O", 0.235, 0.6318, 0.406], ["O", 0.204, 0.8617, 0.9463], ["O", 0.0559, 0.8086, 0.5262], ["Ti", 0.1341, 0.7558, 0.3906], ["Si", 0.3126, 0.6362, 0.7539], ["O", 0.8249, 0.4063, 0.6118], ["Si", 0.4505, 0.9972, 0.8843], ["Ti", 0.6205, 0.2529, 0.674], ["Ti", 0.1602, 0.1319, 0.1564], ["Ti", 0.8726, 0.3513, 0.7872], ["O", 0.4286, 0.0009, 0.3114], ["Ti", 0.1464, 0.1952, 0.4569], ["O", 0.2428, 0.8717, 0.45], ["O", 0.6029, 0.3441, 0.541], ["Ti", 0.319, 0.7784, 0.0221], ["Ti", 0.6569, 0.6664, 0.8364], ["Ti", 0.1339, 0.2509, 0.9114], ["O", 0.6344, 0.3142, 0.0561], ["Ti", 0.6329, 0.2478, 0.3829], ["O", 0.2661, 0.2907, 0.5018], ["O", 0.1845, 0.6025, 0.7175], ["O", 0.4174, 0.9161, 0.993], ["O", 0.8609, 0.8778, 0.6177], ["O", 0.1465, 0.1001, 0.9189], ["O", 0.594, 0.5418, 0.9265], ["O", 0.3633, 0.7236, 0.6603], ["O", 0.0886, 0.8661, 0.2887], ["O", 0.7755, 0.2273, 0.7493], ["O", 0.2884, 0.0569, 0.1369], ["O", 0.7724, 0.767, 0.8761], ["O", 0.0542, 0.629, 0.9295], ["O", 0.3906, 0.1232, 0.8891], ["O", 0.1609, 0.2792, 0.0733], ["O", 0.2088, 0.7017, 0.1079], ["Ti", 0.7124, 0.9651, 0.5981], ["O", 0.6499, 0.5626, 0.4739], ["O", 0.4012, 0.9383, 0.7696], ["O", 0.7823, 0.2428, 0.4415], ["O", 0.8643, 0.4675, 0.3751], ["O", 0.4454, 0.2646, 0.6719], ["O", 0.0525, 0.0672, 0.5051], ["O", 0.5269, 0.084, 0.0991], ["O", 0.5942, 0.8456, 0.2151], ["O", 0.9719, 0.916, 0.8888], ["O", 0.7537, 0.1147, 0.9974], ["O", 0.3925, 0.524, 0.7778], ["O", 0.2731, 0.4535, 0.2679], ["O", 0.016, 0.6616, 0.3426], ["O", 0.9949, 0.2768, 0.8532], ["O", 0.0736, 0.5076, 0.1344], ["Ti", 0.7057, 0.1029, 0.8542], ["Ti", 0.4215, 0.5396, 0.9348], ["O", 0.454, 0.6654, 0.0486], ["O", 0.2625, 0.0714, 0.5241], ["O", 0.621, 0.6087, 0.2303], ["O", 0.9672, 0.4812, 0.7547], ["Ti", 0.4244, 0.9798, 0.1593], ["O", 0.638, 0.1055, 0.6227], ["Ti", 0.146, 0.9615, 0.557], ["Ti", 0.6525, 0.1684, 0.1083], ["Ti", 0.205, 0.4308, 0.1303], ["Si", 0.3265, 0.5426, 0.358], ["O", 0.4581, 0.3773, 0.9237], ["O", 0.9689, 0.7382, 0.7269], ["O", 0.2964, 0.4849, 0.0244], ["O", 0.7061, 0.6134, 0.7026], ["Ti", 0.1193, 0.9562, 0.8641], ["O", 0.587, 0.2278, 0.8402], ["O", 0.7855, 0.9965, 0.7663], ["Ti", 0.8629, 0.8622, 0.7981], ["Ti", 0.5075, 0.713, 0.1878], ["O", 0.4138, 0.4669, 0.4417]]}, "run_times": ["r²SCAN and HSE06 on the channel in our DFT code, 2 runs (3 to 12 atoms): 24 to 45 s each on 16 vCPUs (AMD EPYC, Intel Xeon).", "melt and quench of the film with PET-MAD, 16 runs (135 atoms): 866 to 2,298 s each on 4 vCPUs (AMD EPYC, Intel Xeon).", "relaxation of the sheet on the film with PET-MAD and D3, 16 runs (171 atoms): 312 to 675 s each on 4 vCPUs (AMD EPYC, Intel Xeon).", "r²SCAN+rVV10 relaxation of the stack in our DFT code, 16 runs (171 atoms): 94 to 310 s each on 16 vCPUs (AMD EPYC, Intel Xeon).", "melt, quench and vibrations of the glass with PET-MAD, on its energy's gradient, 6 runs (108 atoms): 4,303 to 5,772 s each on 4 vCPUs (AMD EPYC).", "r²SCAN relaxation of the glass in our DFT code, 6 runs (108 atoms): 199 to 371 s each on 16 vCPUs (AMD EPYC, Intel Xeon).", "levels of the glass in our DFT code, once with HSE06 and twice with dielectric-dependent PBE0, 6 runs (108 atoms): 349 to 1,099 s each on 16 vCPUs (AMD EPYC, Intel Xeon)."]}